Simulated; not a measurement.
{"material": "amorphous MgO on InP", "family": "amorphous insulators on silicon, germanium and other cubic channels", "design": {"channel": "InP", "host": "Mg", "guest": null, "share": 0.4, "nitrogen": 0}, "what": "one periodic stack of amorphous MgO and InP(001), with two interfaces", "formula": "In48Mg91O103P40", "method": "A stack is periodic, with two abrupt interfaces on InP(001), and has no native oxide, interlayer, hydrogen or fixed charge. Both of the channel's faces end in In. The insulator has just enough extra anions to take the electrons of the faces' cut bonds. The insulator was melted and quenched between the faces by the learned potential PET-MAD, with every mass set to 25 u, under restraints that keep the channel whole, its back bonds free of anions, the anions apart and the film unpolarised. Then r²SCAN relaxed it for up to about eight steps at one k-point, with the channel's inner planes held, and lined up the two sides by the potentials at their atoms. The insulator's edges are medians over 6 cells of the glass alone, which PET-MAD quenched and r²SCAN relaxed. They are from PBE0 with 1/ε∞ of exact exchange, in one snapshot of PET-MAD's zero-point and 300 K vibrations. The channel's edges are HSE06's at r²SCAN's lattice, with the valence edge raised as spin–orbit coupling raises r²SCAN's. The code is our DFT code, but for the channel's lattice and spin–orbit shift and the glass's ε∞, which are VASP's.", "check_against_measurements": {"summary": "This method failed its check, against internal photoemission from one group on 12 channels and photoemission from seven groups on silicon. Between channels, a change in the insulator's conduction edge over the channel's valence edge was 0.68 eV off (root mean square), where 0.5 was allowed and predicting no change gives 0.70. A change of insulator was 0.69 eV off for electrons, against 0.64, and 0.87 for holes, against 0.92. Without silica, both were about twice as far off as predicting no change. Against internal photoemission, the conduction edges of insulators other than silica lay 0.5 eV too low on silicon, on average, and 0.5 eV too high on germanium. Barriers for holes were 0.7 eV too high on average, and Al₂O₃'s and HfO₂'s on silicon 0.9 to 2.3 eV too high. Nine of the alloy channels weren't compared, SiGe among them. The channel's gap, which the barrier for electrons subtracts, is unchecked, as are the density, the permittivity and the bonds.", "properties": {}}, "caveats": ["The potential feels no long-range field, and it sets where the ions near the interface end up, and so the interface's dipole. Melting eight pairs again in r²SCAN moved their mean barriers by up to 0.7 eV, and the standard errors leave that out.", "A stack has a gap if r²SCAN gives it over 0.3 eV at its one k-point. The others are averaged in, and the mean is unsound if they are the majority.", "By our own rule, a cell is partly crystallised if its cations' strongest Bragg peak is over half a perfect crystal's. Glassy ones have 0.15 to 0.4 of it, and some lie between.", "The hybrid's gaps of these glasses can miss those of real films by about 2 eV either way. Silica's is 9.9 eV against a measured 8.9 (Afanas'ev and Stesmans, 2000)."], "this_stack": {"electron_barrier_ev": 2.288, "hole_barrier_ev": 2.043, "r2scan_gap_at_one_k_point_ev": 1.713}, "mean_of_all_stacks": {"electron_barrier_ev": 2.18, "hole_barrier_ev": 2.151, "percent_with_a_gap": 100.0}, "partly_crystallised": false, "strongest_bragg_peak_of_the_cations": 0.162, "mean_atom_of_the_channel_faces": {"bonds_to_insulator_anions": 2.188, "bonds_to_insulator_cations": 0.812, "bonds_along_the_face": 0.0, "share_with_under_four_bonds": 0.0}, "largest_force_left_ev_angstrom": 0.076, "quench_ps": 14.4, "structure_from_learned_potential": {"lattice_angstrom": [[11.81, 0.0, 0.0], [0.0, 11.81, 0.0], [0.0, 0.0, 33.4]], "sites_fractional": [["In", 0.0321, 0.9814, 0.4452], ["In", 0.2789, 0.2969, 0.4459], ["In", 0.0231, 0.5363, 0.4487], ["In", 0.2612, 0.7318, 0.4366], ["In", 0.5173, 0.0095, 0.4381], ["In", 0.7296, 0.2207, 0.4437], ["In", 0.5065, 0.5032, 0.4454], ["In", 0.7973, 0.7827, 0.4464], ["P", 0.1227, 0.3852, 0.4033], ["P", 0.3747, 0.1342, 0.4], ["P", 0.1399, 0.868, 0.3946], ["P", 0.3929, 0.6194, 0.393], ["P", 0.6306, 0.3745, 0.4017], ["P", 0.8793, 0.1123, 0.4021], ["P", 0.6434, 0.8762, 0.399], ["P", 0.8822, 0.6315, 0.4009], ["In", 0.9978, 0.249, 0.3575], ["In", 0.2567, 0.0076, 0.3532], ["In", 0.0024, 0.752, 0.3525], ["In", 0.2506, 0.5, 0.3537], ["In", 0.5028, 0.2534, 0.3543], ["In", 0.7563, 0.0054, 0.3528], ["In", 0.5094, 0.7573, 0.353], ["In", 0.752, 0.502, 0.3554], ["P", 0.125, 0.125, 0.3094], ["P", 0.375, 0.375, 0.3094], ["P", 0.125, 0.625, 0.3094], ["P", 0.375, 0.875, 0.3094], ["P", 0.625, 0.125, 0.3094], ["P", 0.875, 0.375, 0.3094], ["P", 0.625, 0.625, 0.3094], ["P", 0.875, 0.875, 0.3094], ["In", 0.0, 0.0, 0.2652], ["In", 0.25, 0.25, 0.2652], ["In", 0.0, 0.5, 0.2652], ["In", 0.25, 0.75, 0.2652], ["In", 0.5, 0.0, 0.2652], ["In", 0.75, 0.25, 0.2652], ["In", 0.5, 0.5, 0.2652], ["In", 0.75, 0.75, 0.2652], ["P", 0.125, 0.375, 0.221], ["P", 0.375, 0.125, 0.221], ["P", 0.125, 0.875, 0.221], ["P", 0.375, 0.625, 0.221], ["P", 0.625, 0.375, 0.221], ["P", 0.875, 0.125, 0.221], ["P", 0.625, 0.875, 0.221], ["P", 0.875, 0.625, 0.221], ["In", 0.0, 0.25, 0.1768], ["In", 0.25, 0.0, 0.1768], ["In", 0.0, 0.75, 0.1768], ["In", 0.25, 0.5, 0.1768], ["In", 0.5, 0.25, 0.1768], ["In", 0.75, 0.0, 0.1768], ["In", 0.5, 0.75, 0.1768], ["In", 0.75, 0.5, 0.1768], ["P", 0.125, 0.125, 0.1326], ["P", 0.375, 0.375, 0.1326], ["P", 0.125, 0.625, 0.1326], ["P", 0.375, 0.875, 0.1326], ["P", 0.625, 0.125, 0.1326], ["P", 0.875, 0.375, 0.1326], ["P", 0.625, 0.625, 0.1326], ["P", 0.875, 0.875, 0.1326], ["In", 0.0068, 0.9919, 0.0893], ["In", 0.2527, 0.2527, 0.0871], ["In", 0.0064, 0.4942, 0.0873], ["In", 0.2509, 0.7486, 0.0867], ["In", 0.4996, 0.9988, 0.089], ["In", 0.7507, 0.251, 0.0917], ["In", 0.4873, 0.512, 0.0877], ["In", 0.7558, 0.7452, 0.0893], ["P", 0.1403, 0.3866, 0.0363], ["P", 0.3739, 0.121, 0.0428], ["P", 0.1065, 0.8502, 0.044], ["P", 0.3805, 0.6408, 0.0353], ["P", 0.6127, 0.3696, 0.0522], ["P", 0.8872, 0.1362, 0.0491], ["P", 0.6284, 0.8695, 0.0462], ["P", 0.8712, 0.6105, 0.0441], ["In", 0.0316, 0.2304, 0.0017], ["In", 0.2331, 0.9889, 0.0096], ["In", 0.9823, 0.6993, 0.988], ["In", 0.2414, 0.5352, 0.9862], ["In", 0.5196, 0.2354, 0.0038], ["In", 0.7493, 0.0123, 0.0118], ["In", 0.5371, 0.7586, 0.9876], ["In", 0.7266, 0.4901, 0.0069], ["O", 0.653, 0.2381, 0.591], ["Mg", 0.1093, 0.2952, 0.9129], ["O", 0.548, 0.4713, 0.5999], ["O", 0.9336, 0.0426, 0.5499], ["Mg", 0.3618, 0.944, 0.8544], ["O", 0.586, 0.576, 0.4956], ["Mg", 0.2857, 0.4833, 0.5914], ["Mg", 0.736, 0.585, 0.925], ["O", 0.7144, 0.8218, 0.6464], ["Mg", 0.0219, 0.4061, 0.8468], ["O", 0.8779, 0.8426, 0.5873], ["O", 0.1161, 0.136, 0.7849], ["Mg", 0.8635, 0.0876, 0.893], ["O", 0.8991, 0.5864, 0.9423], ["Mg", 0.0342, 0.6187, 0.907], ["O", 0.9896, 0.5005, 0.7004], ["Mg", 0.5628, 0.9439, 0.5357], ["Mg", 0.7628, 0.5881, 0.7589], ["Mg", 0.8776, 0.9569, 0.8277], ["O", 0.3465, 0.2425, 0.7947], ["O", 0.0824, 0.2022, 0.631], ["Mg", 0.8137, 0.2751, 0.8291], ["Mg", 0.1074, 0.8816, 0.8689], ["O", 0.9908, 0.276, 0.554], ["Mg", 0.1738, 0.3053, 0.799], ["O", 0.442, 0.0963, 0.8605], ["Mg", 0.4711, 0.141, 0.6728], ["Mg", 0.6465, 0.9079, 0.8338], ["O", 0.8073, 0.2578, 0.4979], ["O", 0.6263, 0.6051, 0.9724], ["O", 0.8601, 0.3011, 0.6494], ["Mg", 0.84, 0.0046, 0.595], ["O", 0.1266, 0.2609, 0.8566], ["Mg", 0.8532, 0.8141, 0.9042], ["O", 0.7661, 0.208, 0.7701], ["Mg", 0.9786, 0.6752, 0.7123], ["Mg", 0.8913, 0.3853, 0.5257], ["Mg", 0.2993, 0.1932, 0.8614], ["Mg", 0.2083, 0.0925, 0.6487], ["O", 0.8804, 0.0255, 0.6501], ["O", 0.1891, 0.7342, 0.7919], ["Mg", 0.5393, 0.7373, 0.5011], ["O", 0.9763, 0.737, 0.8655], ["O", 0.7452, 0.9678, 0.7275], ["O", 0.3217, 0.4837, 0.9335], ["O", 0.5461, 0.7888, 0.5585], ["Mg", 0.4071, 0.7324, 0.5827], ["O", 0.7042, 0.1828, 0.9018], ["Mg", 0.6917, 0.4694, 0.8497], ["O", 0.8403, 0.4096, 0.8697], ["Mg", 0.2767, 0.47, 0.8686], ["O", 0.3861, 0.5777, 0.8355], ["O", 0.3691, 0.045, 0.6391], ["O", 0.2158, 0.0306, 0.8579], ["Mg", 0.6964, 0.7996, 0.5876], ["O", 0.2674, 0.9333, 0.9533], ["Mg", 0.1862, 0.8125, 0.5995], ["Mg", 0.498, 0.315, 0.592], ["Mg", 0.8386, 0.436, 0.6838], ["O", 0.0377, 0.9198, 0.8156], ["O", 0.0794, 0.7137, 0.5627], ["O", 0.7768, 0.8428, 0.8056], ["Mg", 0.6729, 0.0223, 0.9291], ["Mg", 0.8075, 0.6968, 0.833], ["Mg", 0.4105, 0.9709, 0.7328], ["O", 0.9575, 0.8489, 0.7101], ["Mg", 0.7102, 0.2323, 0.644], ["Mg", 0.1595, 0.4753, 0.7103], ["Mg", 0.6398, 0.3405, 0.9183], ["Mg", 0.2725, 0.7785, 0.9379], ["O", 0.9356, 0.8312, 0.954], ["O", 0.9168, 0.6817, 0.6528], ["Mg", 0.0669, 0.5475, 0.5471], ["Mg", 0.0326, 0.7515, 0.8039], ["Mg", 0.6645, 0.0846, 0.7573], ["O", 0.2263, 0.4795, 0.6521], ["O", 0.7128, 0.5056, 0.6571], ["O", 0.6997, 0.972, 0.5666], ["O", 0.4637, 0.7008, 0.7624], ["Mg", 0.468, 0.1893, 0.5107], ["Mg", 0.851, 0.8948, 0.5307], ["O", 0.3316, 0.3211, 0.5961], ["Mg", 0.1845, 0.9863, 0.7944], ["Mg", 0.0833, 0.7835, 0.5078], ["O", 0.9403, 0.8583, 0.4801], ["O", 0.3754, 0.5851, 0.5579], ["Mg", 0.246, 0.5807, 0.7933], ["O", 0.3181, 0.7409, 0.6328], ["O", 0.6074, 0.8785, 0.9474], ["O", 0.1008, 0.0806, 0.9808], ["O", 0.6848, 0.5932, 0.8111], ["Mg", 0.3081, 0.3264, 0.6536], ["O", 0.3562, 0.4434, 0.469], ["Mg", 0.7934, 0.2161, 0.9581], ["O", 0.1956, 0.4494, 0.5414], ["Mg", 0.1962, 0.074, 0.5051], ["O", 0.7914, 0.4371, 0.7409], ["Mg", 0.7119, 0.4978, 0.5982], ["O", 0.2077, 0.1143, 0.5619], ["Mg", 0.34, 0.0284, 0.5811], ["O", 0.1671, 0.468, 0.8237], ["Mg", 0.5459, 0.4737, 0.6579], ["O", 0.1437, 0.6647, 0.9568], ["O", 0.0622, 0.1245, 0.4772], ["O", 0.6121, 0.4945, 0.8992], ["Mg", 0.984, 0.9841, 0.956], ["Mg", 0.9529, 0.1716, 0.6635], ["O", 0.5919, 0.1392, 0.4722], ["Mg", 0.8032, 0.8193, 0.7476], ["O", 0.4399, 0.7024, 0.9296], ["Mg", 0.5874, 0.7743, 0.9032], ["Mg", 0.9626, 0.4191, 0.7528], ["O", 0.5131, 0.8049, 0.8514], ["O", 0.9943, 0.5077, 0.599], ["Mg", 0.0669, 0.1109, 0.8441], ["O", 0.6227, 0.0937, 0.6538], ["Mg", 0.6016, 0.083, 0.5949], ["O", 0.12, 0.3514, 0.7446], ["O", 0.7599, 0.6462, 0.58], ["Mg", 0.5453, 0.7324, 0.7112], ["O", 0.134, 0.677, 0.6873], ["Mg", 0.6801, 0.297, 0.5371], ["Mg", 0.1929, 0.0561, 0.9223], ["O", 0.3809, 0.3422, 0.8691], ["O", 0.4912, 0.1184, 0.7362], ["O", 0.6319, 0.3207, 0.8293], ["Mg", 0.3176, 0.7893, 0.7636], ["Mg", 0.3511, 0.8858, 0.6604], ["O", 0.3116, 0.8699, 0.5656], ["Mg", 0.4042, 0.2688, 0.7373], ["Mg", 0.5983, 0.1615, 0.8539], ["O", 0.2479, 0.2113, 0.9248], ["Mg", 0.8879, 0.8483, 0.6484], ["O", 0.9114, 0.6702, 0.7719], ["O", 0.9454, 0.5279, 0.5044], ["O", 0.7506, 0.4416, 0.5456], ["O", 0.3665, 0.7089, 0.4867], ["Mg", 0.7491, 0.6671, 0.6635], ["O", 0.2834, 0.5469, 0.7374], ["O", 0.6488, 0.1345, 0.9821], ["O", 0.1556, 0.9304, 0.6419], ["Mg", 0.3001, 0.6263, 0.6759], ["O", 0.4784, 0.313, 0.6676], ["O", 0.9624, 0.2656, 0.9446], ["Mg", 0.531, 0.6645, 0.8131], ["Mg", 0.054, 0.1284, 0.5786], ["Mg", 0.9387, 0.1818, 0.7748], ["O", 0.144, 0.6456, 0.4757], ["O", 0.5069, 0.3955, 0.76], ["O", 0.6047, 0.0497, 0.8097], ["Mg", 0.7462, 0.599, 0.5229], ["O", 0.3036, 0.2045, 0.4974], ["Mg", 0.1374, 0.1957, 0.7292], ["O", 0.5191, 0.3312, 0.5316], ["O", 0.2734, 0.8866, 0.7168], ["Mg", 0.1292, 0.8436, 0.6914], ["Mg", 0.49, 0.5323, 0.9371], ["Mg", 0.4435, 0.5398, 0.74], ["Mg", 0.9893, 0.3424, 0.6082], ["O", 0.2579, 0.808, 0.8806], ["Mg", 0.8966, 0.0027, 0.7086], ["Mg", 0.2402, 0.2838, 0.5485], ["O", 0.3527, 0.9515, 0.7906], ["O", 0.4795, 0.0776, 0.5553], ["O", 0.0669, 0.4559, 0.9024], ["Mg", 0.9205, 0.6801, 0.5917], ["O", 0.7669, 0.9511, 0.8795], ["O", 0.506, 0.3385, 0.9542], ["O", 0.4995, 0.8847, 0.6941], ["Mg", 0.3803, 0.7072, 0.8708], ["Mg", 0.9078, 0.4202, 0.9252], ["Mg", 0.0549, 0.5723, 0.6487], ["O", 0.4728, 0.5963, 0.6863], ["O", 0.9821, 0.1383, 0.7188], ["O", 0.7101, 0.7006, 0.7211], ["O", 0.95, 0.3339, 0.801], ["Mg", 0.9383, 0.1649, 0.5121], ["Mg", 0.5114, 0.496, 0.543], ["Mg", 0.3663, 0.3211, 0.9261], ["O", 0.2753, 0.2042, 0.6947], ["O", 0.8324, 0.0505, 0.9545], ["Mg", 0.6507, 0.9438, 0.6781], ["Mg", 0.6701, 0.3434, 0.7653], ["Mg", 0.4586, 0.3607, 0.8176], ["O", 0.0259, 0.0143, 0.8998], ["O", 0.8975, 0.123, 0.836], ["O", 0.1866, 0.9097, 0.4895], ["Mg", 0.4415, 0.0968, 0.7988], ["O", 0.4834, 0.906, 0.4868], ["Mg", 0.2892, 0.5602, 0.5071], ["O", 0.7629, 0.3829, 0.9581], ["O", 0.731, 0.7685, 0.5029], ["O", 0.7341, 0.7099, 0.8877], ["Mg", 0.334, 0.8584, 0.5091]]}, "structure_after_r2scan": {"lattice_angstrom": [[11.81, 0.0, 0.0], [0.0, 11.81, 0.0], [0.0, 0.0, 33.4]], "sites_fractional": [["In", 0.0278, 0.9784, 0.446], ["In", 0.269, 0.2945, 0.4456], ["In", 0.014, 0.5335, 0.4481], ["In", 0.2541, 0.7251, 0.4343], ["In", 0.5081, 0.0085, 0.4374], ["In", 0.721, 0.2168, 0.4432], ["In", 0.4976, 0.4991, 0.4452], ["In", 0.7891, 0.7814, 0.4455], ["P", 0.1152, 0.3832, 0.4027], ["P", 0.3684, 0.135, 0.3994], ["P", 0.1362, 0.8678, 0.3942], ["P", 0.3901, 0.6154, 0.3918], ["P", 0.6265, 0.3731, 0.4017], ["P", 0.8735, 0.1094, 0.4023], ["P", 0.6368, 0.8761, 0.3986], ["P", 0.8761, 0.6312, 0.4], ["In", 0.9936, 0.2453, 0.3577], ["In", 0.2543, 0.0056, 0.3531], ["In", 0.9999, 0.7504, 0.3527], ["In", 0.2466, 0.4959, 0.3539], ["In", 0.5008, 0.2515, 0.3545], ["In", 0.7531, 0.0028, 0.3528], ["In", 0.5066, 0.7552, 0.353], ["In", 0.7492, 0.4995, 0.3555], ["P", 0.125, 0.125, 0.3094], ["P", 0.375, 0.375, 0.3094], ["P", 0.125, 0.625, 0.3094], ["P", 0.375, 0.875, 0.3094], ["P", 0.625, 0.125, 0.3094], ["P", 0.875, 0.375, 0.3094], ["P", 0.625, 0.625, 0.3094], ["P", 0.875, 0.875, 0.3094], ["In", 0.0, 0.0, 0.2652], ["In", 0.25, 0.25, 0.2652], ["In", 0.0, 0.5, 0.2652], ["In", 0.25, 0.75, 0.2652], ["In", 0.5, 0.0, 0.2652], ["In", 0.75, 0.25, 0.2652], ["In", 0.5, 0.5, 0.2652], ["In", 0.75, 0.75, 0.2652], ["P", 0.125, 0.375, 0.221], ["P", 0.375, 0.125, 0.221], ["P", 0.125, 0.875, 0.221], ["P", 0.375, 0.625, 0.221], ["P", 0.625, 0.375, 0.221], ["P", 0.875, 0.125, 0.221], ["P", 0.625, 0.875, 0.221], ["P", 0.875, 0.625, 0.221], ["In", 0.0, 0.25, 0.1768], ["In", 0.25, 0.0, 0.1768], ["In", 0.0, 0.75, 0.1768], ["In", 0.25, 0.5, 0.1768], ["In", 0.5, 0.25, 0.1768], ["In", 0.75, 0.0, 0.1768], ["In", 0.5, 0.75, 0.1768], ["In", 0.75, 0.5, 0.1768], ["P", 0.125, 0.125, 0.1326], ["P", 0.375, 0.375, 0.1326], ["P", 0.125, 0.625, 0.1326], ["P", 0.375, 0.875, 0.1326], ["P", 0.625, 0.125, 0.1326], ["P", 0.875, 0.375, 0.1326], ["P", 0.625, 0.625, 0.1326], ["P", 0.875, 0.875, 0.1326], ["In", 0.0051, 0.9931, 0.0886], ["In", 0.2505, 0.2541, 0.0865], ["In", 0.0048, 0.4948, 0.0869], ["In", 0.249, 0.75, 0.0859], ["In", 0.4979, 0.9998, 0.0885], ["In", 0.7497, 0.2521, 0.091], ["In", 0.4852, 0.5135, 0.087], ["In", 0.754, 0.7463, 0.089], ["P", 0.1356, 0.3859, 0.0354], ["P", 0.3687, 0.1195, 0.0424], ["P", 0.1014, 0.849, 0.0435], ["P", 0.3755, 0.6404, 0.034], ["P", 0.6088, 0.3688, 0.0519], ["P", 0.8821, 0.1342, 0.048], ["P", 0.6243, 0.8682, 0.0458], ["P", 0.866, 0.6089, 0.044], ["In", 0.0244, 0.2294, 0.0003], ["In", 0.2258, 0.9895, 0.0084], ["In", 0.9719, 0.6979, 0.9868], ["In", 0.2322, 0.5355, 0.9848], ["In", 0.5131, 0.2361, 0.0034], ["In", 0.7422, 0.0109, 0.0103], ["In", 0.5295, 0.758, 0.9872], ["In", 0.7197, 0.4907, 0.0057], ["O", 0.6408, 0.2366, 0.5895], ["Mg", 0.0994, 0.2947, 0.9122], ["O", 0.5371, 0.4733, 0.5984], ["O", 0.9216, 0.0411, 0.5486], ["Mg", 0.3507, 0.9423, 0.8542], ["O", 0.5739, 0.5757, 0.4946], ["Mg", 0.2725, 0.4832, 0.5902], ["Mg", 0.7259, 0.5861, 0.9242], ["O", 0.6996, 0.821, 0.6454], ["Mg", 0.0099, 0.4048, 0.8465], ["O", 0.8651, 0.8419, 0.5863], ["O", 0.1042, 0.1347, 0.7838], ["Mg", 0.8526, 0.0869, 0.8925], ["O", 0.8888, 0.586, 0.9417], ["Mg", 0.0233, 0.6183, 0.906], ["O", 0.9772, 0.4991, 0.6994], ["Mg", 0.5484, 0.9425, 0.5349], ["Mg", 0.7502, 0.5875, 0.7586], ["Mg", 0.8651, 0.9569, 0.8268], ["O", 0.3339, 0.2395, 0.7956], ["O", 0.068, 0.2018, 0.6309], ["Mg", 0.8031, 0.2744, 0.8283], ["Mg", 0.0967, 0.8807, 0.868], ["O", 0.9777, 0.2751, 0.5537], ["Mg", 0.159, 0.3034, 0.7984], ["O", 0.4317, 0.0942, 0.8606], ["Mg", 0.4575, 0.141, 0.6722], ["Mg", 0.6343, 0.9091, 0.8332], ["O", 0.7963, 0.2573, 0.497], ["O", 0.6181, 0.6052, 0.9719], ["O", 0.8433, 0.3006, 0.6485], ["Mg", 0.8262, 0.0038, 0.5938], ["O", 0.1146, 0.2587, 0.8561], ["Mg", 0.8414, 0.8156, 0.9038], ["O", 0.755, 0.2075, 0.769], ["Mg", 0.9658, 0.6749, 0.7115], ["Mg", 0.8788, 0.3853, 0.5252], ["Mg", 0.2889, 0.1924, 0.8603], ["Mg", 0.1954, 0.0926, 0.6481], ["O", 0.8669, 0.0246, 0.6489], ["O", 0.1767, 0.7325, 0.792], ["Mg", 0.5264, 0.7364, 0.4999], ["O", 0.964, 0.7365, 0.865], ["O", 0.7312, 0.9667, 0.7265], ["O", 0.3121, 0.4839, 0.9326], ["O", 0.5329, 0.7873, 0.5569], ["Mg", 0.3937, 0.7317, 0.5815], ["O", 0.6936, 0.1838, 0.9014], ["Mg", 0.6809, 0.4686, 0.8491], ["O", 0.8302, 0.4093, 0.8689], ["Mg", 0.2658, 0.469, 0.868], ["O", 0.3749, 0.5769, 0.8351], ["O", 0.3559, 0.0445, 0.6383], ["O", 0.2048, 0.0292, 0.8571], ["Mg", 0.683, 0.7989, 0.5866], ["O", 0.2602, 0.9338, 0.9523], ["Mg", 0.1735, 0.8122, 0.5987], ["Mg", 0.4865, 0.3162, 0.5923], ["Mg", 0.8249, 0.436, 0.6831], ["O", 0.0254, 0.9195, 0.8149], ["O", 0.0673, 0.712, 0.5612], ["O", 0.7638, 0.843, 0.805], ["Mg", 0.6611, 0.0241, 0.9288], ["Mg", 0.7944, 0.6978, 0.8326], ["Mg", 0.3974, 0.9704, 0.7325], ["O", 0.9436, 0.8485, 0.7088], ["Mg", 0.6899, 0.2361, 0.6437], ["Mg", 0.1476, 0.4729, 0.7096], ["Mg", 0.6299, 0.3406, 0.9182], ["Mg", 0.263, 0.7781, 0.9378], ["O", 0.9219, 0.8314, 0.9542], ["O", 0.9024, 0.6807, 0.652], ["Mg", 0.0539, 0.5453, 0.5469], ["Mg", 0.0196, 0.751, 0.8034], ["Mg", 0.6527, 0.0844, 0.7565], ["O", 0.215, 0.4792, 0.651], ["O", 0.7007, 0.5064, 0.6558], ["O", 0.6856, 0.9714, 0.5653], ["O", 0.4499, 0.6996, 0.7618], ["Mg", 0.4568, 0.1884, 0.5104], ["Mg", 0.8402, 0.8924, 0.5299], ["O", 0.3194, 0.3222, 0.5949], ["Mg", 0.1731, 0.9858, 0.7937], ["Mg", 0.0732, 0.7812, 0.5065], ["O", 0.93, 0.8555, 0.479], ["O", 0.3622, 0.5847, 0.5562], ["Mg", 0.234, 0.579, 0.7931], ["O", 0.3059, 0.7409, 0.6317], ["O", 0.5971, 0.8796, 0.9472], ["O", 0.0923, 0.0786, 0.9799], ["O", 0.6725, 0.5931, 0.8108], ["Mg", 0.3002, 0.3275, 0.6527], ["O", 0.3435, 0.4438, 0.4667], ["Mg", 0.7844, 0.216, 0.9579], ["O", 0.1827, 0.4482, 0.5396], ["Mg", 0.1837, 0.0745, 0.5055], ["O", 0.7788, 0.4365, 0.7402], ["Mg", 0.7008, 0.4989, 0.597], ["O", 0.1938, 0.1144, 0.562], ["Mg", 0.3263, 0.0271, 0.5806], ["O", 0.1556, 0.4656, 0.8232], ["Mg", 0.5344, 0.4753, 0.6564], ["O", 0.1336, 0.6648, 0.9558], ["O", 0.0527, 0.1271, 0.4761], ["O", 0.6028, 0.4942, 0.8989], ["Mg", 0.974, 0.9834, 0.9554], ["Mg", 0.9365, 0.1713, 0.6628], ["O", 0.5818, 0.1378, 0.4713], ["Mg", 0.7894, 0.8183, 0.7471], ["O", 0.4307, 0.7023, 0.9293], ["Mg", 0.5757, 0.7767, 0.9027], ["Mg", 0.9501, 0.4172, 0.7519], ["O", 0.5004, 0.805, 0.8508], ["O", 0.981, 0.5064, 0.5984], ["Mg", 0.0555, 0.1089, 0.8434], ["O", 0.6087, 0.0927, 0.653], ["Mg", 0.5881, 0.0825, 0.5942], ["O", 0.1073, 0.3487, 0.7435], ["O", 0.7476, 0.6466, 0.5781], ["Mg", 0.5318, 0.7316, 0.7109], ["O", 0.1212, 0.6778, 0.6861], ["Mg", 0.6675, 0.2972, 0.5362], ["Mg", 0.1829, 0.0556, 0.9215], ["O", 0.3702, 0.3414, 0.8689], ["O", 0.4775, 0.1181, 0.7358], ["O", 0.6206, 0.3204, 0.8283], ["Mg", 0.3041, 0.7885, 0.7633], ["Mg", 0.3379, 0.8851, 0.6601], ["O", 0.2978, 0.8694, 0.5639], ["Mg", 0.3873, 0.2652, 0.739], ["Mg", 0.5874, 0.1615, 0.8536], ["O", 0.2371, 0.211, 0.9247], ["Mg", 0.8738, 0.8473, 0.6477], ["O", 0.8984, 0.6708, 0.7709], ["O", 0.9352, 0.5261, 0.5031], ["O", 0.7376, 0.4419, 0.544], ["O", 0.3544, 0.7087, 0.4851], ["Mg", 0.735, 0.6673, 0.6635], ["O", 0.2705, 0.5443, 0.737], ["O", 0.6405, 0.1338, 0.9817], ["O", 0.1433, 0.9305, 0.6407], ["Mg", 0.2871, 0.6267, 0.6751], ["O", 0.4741, 0.3109, 0.6617], ["O", 0.9531, 0.2645, 0.9438], ["Mg", 0.5186, 0.6644, 0.8124], ["Mg", 0.0401, 0.127, 0.5789], ["Mg", 0.9277, 0.1802, 0.7738], ["O", 0.134, 0.6447, 0.4732], ["O", 0.4928, 0.3925, 0.759], ["O", 0.5943, 0.0508, 0.8091], ["Mg", 0.7333, 0.5993, 0.5216], ["O", 0.2926, 0.2032, 0.4971], ["Mg", 0.1255, 0.1937, 0.7278], ["O", 0.5068, 0.3318, 0.5301], ["O", 0.2594, 0.8867, 0.7164], ["Mg", 0.1151, 0.8445, 0.6905], ["Mg", 0.4809, 0.5318, 0.9368], ["Mg", 0.4304, 0.5383, 0.7394], ["Mg", 0.9753, 0.3415, 0.6081], ["O", 0.2464, 0.8064, 0.8804], ["Mg", 0.8823, 0.0017, 0.7076], ["Mg", 0.2274, 0.2831, 0.5481], ["O", 0.3413, 0.9503, 0.7901], ["O", 0.4656, 0.0758, 0.5544], ["O", 0.0569, 0.4553, 0.902], ["Mg", 0.9069, 0.6797, 0.5911], ["O", 0.755, 0.9519, 0.8789], ["O", 0.4963, 0.3388, 0.954], ["O", 0.4856, 0.8838, 0.6938], ["Mg", 0.3692, 0.7058, 0.8707], ["Mg", 0.8977, 0.42, 0.9245], ["Mg", 0.0416, 0.5719, 0.6482], ["O", 0.4595, 0.5953, 0.6855], ["O", 0.9696, 0.1366, 0.7176], ["O", 0.6963, 0.6994, 0.7207], ["O", 0.9402, 0.3322, 0.8002], ["Mg", 0.9277, 0.1648, 0.5113], ["Mg", 0.499, 0.4963, 0.5421], ["Mg", 0.3562, 0.3205, 0.9259], ["O", 0.2669, 0.2058, 0.694], ["O", 0.8226, 0.0504, 0.9534], ["Mg", 0.6361, 0.9431, 0.6773], ["Mg", 0.6579, 0.3423, 0.7647], ["Mg", 0.4468, 0.3602, 0.8174], ["O", 0.0144, 0.0119, 0.8991], ["O", 0.8862, 0.1223, 0.8354], ["O", 0.172, 0.9118, 0.4888], ["Mg", 0.431, 0.0948, 0.7989], ["O", 0.4707, 0.9055, 0.4853], ["Mg", 0.2768, 0.559, 0.5057], ["O", 0.7537, 0.3821, 0.9574], ["O", 0.7193, 0.7677, 0.5011], ["O", 0.7221, 0.7116, 0.8873], ["Mg", 0.3204, 0.8584, 0.5074]]}, "definitions": "The barrier for holes is the channel's valence edge less the insulator's, and that for electrons is the insulator's conduction edge less the channel's. By our own rule, the glass's valence edge passes over one filled level for every 20 anions, which in oxides usually puts it 0.2 to 0.7 eV under the highest, and with nitrogen can put it further. Its conduction edge passes over up to as many empty levels that are spread over fewer than ten atoms.", "run_times": ["r²SCAN and HSE06 on the channel's crystal in our DFT code (8 atoms): 28 s on 16 vCPUs (AMD EPYC).", "melt, quench and vibrations of the glass with PET-MAD, 6 runs (132 atoms): 2,167 to 2,276 s each on 4 vCPUs (AMD EPYC).", "r²SCAN relaxation of the glass in our DFT code, 6 runs (132 atoms): 111 to 925 s each on 16 vCPUs (AMD EPYC, Intel Xeon).", "levels of the glass in our DFT code, once with HSE06 and twice with dielectric-dependent PBE0, 6 runs (132 atoms): 323 to 548 s each on 16 vCPUs (AMD EPYC).", "melt and quench of the insulator on the channel with PET-MAD, 10 runs (282 atoms): 941 to 1,641 s each on 16 vCPUs (AMD EPYC, Intel Xeon).", "r²SCAN relaxation of the stack in our DFT code, 10 runs (282 atoms): 175 to 472 s each on 16 vCPUs (AMD EPYC, Intel Xeon)."]}